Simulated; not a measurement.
{"material": "amorphous SiO₂/largely crystalline HfO₂ with an oxide layer of 75% Zr and 25% Ta", "family": "dipole layers between amorphous silica and largely crystalline hafnia", "design": {"dopant": "Zr", "codopant": "Ta", "share": 25}, "added_cations_1e14_per_cm2": {"Ta": 1.81, "Zr": 5.44}, "method": "Learned potentials made this structure. NEP89 quenched the two films, and PET-MAD relaxed them, and then, with every mass set to 25 u, melted the middle of the stack at 5000 K, held it at 3200 K for 4.5 ps, cooled it to 1400 K in 9 ps and then to 100 K, and relaxed it. r²SCAN at 500 eV (PAW, Γ point, dipole correction) then relaxed it for up to 12 steps, towards 0.12 eV/Å. Atoms tagged 0 stayed where the potentials put them, and those tagged 2 moved as one body. The undoped stacks' and crystalline oxides' values were calculated beforehand in the DFT code, with the same PAW files. A threshold shift is the vacuum step of a blank, which is the same stack with a layer of HfO₂, less this stack's.", "check_against_measurements": "This method missed its check: for six elements, differences between mean shifts were 0.32 V off, where 0.25 was allowed and predicting no change gives 0.44. That supports a large change's direction, and not its size. The other quantities are unchecked. No measured shift was compared for Zr.", "limits": "There is no silicon channel, gate metal or fixed charge, and the layer was put at the interface by hand. The potentials have no explicit long-range electrostatics. PET-MAD's energies favour large dipoles more than r²SCAN's do, so it probably exaggerates differences between layers. The slab's free faces can set its gap. The melt's height is fixed by an assumed volume for each oxide, which the added thickness mostly repeats.", "note": "This is one small glass. Its step scatters from glass to glass by 0.6 to 1.2 V, depending on the layer, so only the mean of many is a prediction. A state's shares are as the DFT code divides it among the atoms, and another division would give other shares.", "zero_of_the_shifts": "The blank only adds HfO₂ to HfO₂, which should shift nothing, yet its vacuum step lies 0.26 ± 0.05 V from that of the stack with no layer, for an unknown cause. So the zero of these shifts is unsure by about that much, and those from the blank were mostly more negative than the measured ones. This layer's mean shift is negative from the blank and positive from the stack with no layer, so the calculation doesn't show which way it moves a threshold.", "threshold_shift_of_all_cells_V": {"mean": -0.126, "standard_error": 0.059, "cells": 127, "mean_from_the_stack_with_no_layer": 0.139}, "r2SCAN": {"vacuum_step_hafnia_less_silica_eV": -1.547, "slab_gap_eV": 4.32, "highest_filled_state_shares": {"O": 0.94, "Si": 0.0, "Hf": 0.01, "Zr": 0.04, "Ta": 0.0}, "lowest_empty_state_shares": {"O": 0.38, "Si": 0.0, "Hf": 0.3, "Zr": 0.27, "Ta": 0.05}, "threshold_shift_V": -0.397, "largest_force_left_eV_per_angstrom": 0.112, "dopants": {"Ta": {"effective_coordination_number": 4.64, "oxygen_bond_angstrom": 1.905, "share_of_its_oxygens_on_Si": 0.3, "share_of_its_oxygens_on_Hf": 0.2}, "Zr": {"effective_coordination_number": 5.2, "oxygen_bond_angstrom": 2.069, "share_of_its_oxygens_on_Si": 0.17, "share_of_its_oxygens_on_Hf": 0.54}}, "Si_O_Si_bridges": 44, "oxygens_on_one_Si": 8, "O_O_bonds": 0}, "structure_from_the_learned_potentials": {"cell_angstrom": [10.5, 10.5, 30.0], "elements": "O O O O O Si Si O Si Si Si Si O O O O O O Si O O O Si O Si Si O Si Si O O O O O O Si O O O O Si O O O O Si Si Si O O O Si Si Si O O O O O O O Si O O O Si O O Si Si O O Hf Hf O Hf Hf O Hf O O O O O Hf O O O O Hf O O Hf Hf Hf Hf Hf O Hf O O Hf Hf O O O O O O O O Hf O O Hf O Hf O O O O O Hf O O Hf O O O O O Hf O O O O Hf O Hf O O O Hf O O O Zr O O O O O O O Ta Zr Zr O O O Zr O O Ta Zr O Zr O O", "tags": "1110001010101101001111000100110001011100111010110101001111011100011100002121211222111211111221211111222121112222222222212111111221222111211212221111111111111111111111111", "positions_angstrom": [[7.383, 0.77, 10.057], [1.317, 7.846, 10.074], [10.256, 5.645, 13.181], [3.056, 2.138, 5.586], [9.836, 2.84, 7.879], [6.588, 8.017, 8.835], [9.52, 6.995, 12.433], [6.633, 6.939, 7.631], [2.817, 8.229, 9.62], [5.746, 5.693, 7.143], [7.758, 3.983, 12.453], [9.728, 3.36, 6.324], [9.309, 9.644, 10.718], [3.918, 10.438, 16.383], [7.892, 8.933, 8.681], [2.671, 1.054, 11.537], [4.562, 0.267, 6.753], [6.863, 2.815, 7.819], [6.613, 6.695, 11.818], [0.934, 2.982, 12.326], [7.147, 2.492, 12.184], [6.569, 7.323, 10.309], [1.737, 2.535, 6.42], [1.404, 1.349, 7.496], [3.181, 6.99, 6.999], [0.597, 6.408, 10.191], [0.522, 5.616, 8.828], [4.098, 9.515, 7.62], [9.655, 9.82, 12.283], [9.958, 3.57, 16.347], [2.936, 9.624, 8.771], [5.341, 8.984, 8.509], [10.031, 4.957, 6.449], [0.319, 0.429, 12.366], [1.696, 6.51, 6.598], [1.121, 1.554, 11.537], [3.743, 8.24, 10.905], [2.305, 4.415, 14.645], [3.284, 7.019, 8.633], [5.412, 4.876, 8.505], [3.904, 0.543, 12.455], [0.578, 1.69, 10.004], [6.712, 5.07, 11.795], [1.871, 3.975, 7.188], [3.885, 1.497, 13.777], [6.883, 3.196, 6.224], [0.177, 4.386, 12.06], [2.62, 3.722, 16.069], [3.531, 8.483, 6.497], [1.831, 2.317, 16.307], [0.426, 2.668, 5.464], [3.913, 8.017, 12.496], [5.512, 3.273, 8.619], [0.095, 1.511, 8.451], [9.652, 6.731, 10.838], [7.938, 7.118, 12.705], [1.214, 5.252, 11.162], [9.284, 8.761, 18.26], [6.562, 4.777, 6.094], [5.303, 0.682, 11.669], [8.337, 10.189, 13.12], [8.478, 10.212, 9.468], [9.449, 0.382, 8.353], [4.343, 6.039, 6.419], [8.344, 2.953, 5.616], [6.405, 1.655, 11.008], [5.595, 2.742, 10.117], [5.349, 7.268, 12.643], [0.892, 5.282, 7.289], [4.426, 1.811, 6.377], [4.299, 2.592, 7.8], [5.72, 2.302, 5.529], [7.292, 1.835, 24.106], [0.24, 2.819, 20.406], [2.039, 0.691, 24.526], [0.275, 8.102, 20.168], [3.791, 1.842, 24.106], [5.529, 9.495, 20.91], [0.284, 8.452, 16.764], [2.036, 5.945, 24.534], [0.289, 3.095, 22.527], [9.039, 8.384, 24.475], [8.5, 6.049, 16.897], [0.674, 10.34, 16.241], [3.744, 2.892, 20.439], [5.544, 0.691, 24.529], [3.843, 4.346, 19.048], [4.07, 6.911, 18.594], [1.98, 1.725, 20.607], [7.271, 2.896, 20.417], [0.313, 1.309, 18.639], [0.286, 5.62, 22.719], [3.787, 7.095, 24.103], [2.137, 0.279, 19.174], [9.04, 9.752, 22.997], [5.523, 5.508, 19.31], [7.307, 8.119, 20.442], [5.566, 4.25, 20.911], [9.017, 5.466, 19.033], [9.056, 9.476, 20.767], [9.037, 5.943, 24.536], [0.288, 1.838, 24.106], [5.54, 9.756, 23.001], [7.087, 1.465, 18.909], [5.539, 5.947, 24.533], [3.894, 9.459, 18.871], [4.215, 6.711, 15.704], [1.998, 4.236, 20.82], [7.292, 0.37, 22.708], [5.538, 3.133, 24.481], [9.04, 3.13, 24.489], [2.038, 9.758, 22.997], [2.036, 8.386, 24.469], [0.288, 8.346, 22.516], [7.29, 7.092, 24.106], [0.288, 0.373, 22.711], [9.039, 4.502, 23.014], [7.298, 3.092, 22.527], [5.535, 8.387, 24.475], [6.056, 8.71, 16.376], [3.79, 8.347, 22.517], [9.642, 1.469, 14.741], [1.95, 5.386, 19.022], [2.054, 6.966, 20.406], [0.222, 4.198, 18.947], [5.466, 0.343, 19.382], [2.22, 8.104, 16.323], [7.294, 8.342, 22.519], [3.788, 5.619, 22.72], [5.484, 1.757, 20.808], [3.792, 0.373, 22.713], [5.539, 4.507, 23.011], [2.041, 3.132, 24.481], [1.126, 9.13, 18.609], [7.223, 4.297, 18.923], [9.02, 1.714, 20.501], [0.287, 7.094, 24.103], [5.512, 6.954, 20.742], [3.776, 8.083, 20.396], [9.038, 0.686, 24.527], [9.0, 4.23, 20.827], [7.291, 5.619, 22.72], [2.036, 4.505, 23.01], [3.791, 3.095, 22.524], [2.743, 7.189, 13.198], [7.123, 6.811, 18.822], [8.799, 0.286, 18.989], [8.774, 0.818, 17.019], [0.293, 6.667, 18.574], [6.352, 1.088, 15.316], [3.819, 1.487, 18.877], [10.235, 8.378, 12.841], [8.861, 8.829, 15.709], [9.171, 4.005, 11.584], [0.009, 1.619, 16.396], [4.135, 8.27, 16.9], [2.378, 6.425, 15.006], [4.179, 3.138, 16.183], [9.047, 6.906, 20.473], [0.296, 6.67, 15.556], [7.659, 8.004, 17.161], [2.094, 9.546, 20.847], [8.083, 4.31, 14.002], [4.55, 1.398, 15.514], [9.418, 5.117, 15.365], [3.87, 9.545, 13.073], [8.164, 0.173, 15.04], [7.006, 9.438, 18.858], [2.262, 4.968, 17.055]]}, "structure_after_r2SCAN": {"cell_angstrom": [10.5, 10.5, 30.0], "elements": "O O O O O Si Si O Si Si Si Si O O O O O O Si O O O Si O Si Si O Si Si O O O O O O Si O O O O Si O O O O Si Si Si O O O Si Si Si O O O O O O O Si O O O Si O O Si Si O O Hf Hf O Hf Hf O Hf O O O O O Hf O O O O Hf O O Hf Hf Hf Hf Hf O Hf O O Hf Hf O O O O O O O O Hf O O Hf O Hf O O O O O Hf O O Hf O O O O O Hf O O O O Hf O Hf O O O Hf O O O Zr O O O O O O O Ta Zr Zr O O O Zr O O Ta Zr O Zr O O", "tags": "1110001010101101001111000100110001011100111010110101001111011100011100002121211222111211111221211111222121112222222222212111111221222111211212221111111111111111111111111", "positions_angstrom": [[7.373, 0.771, 10.064], [1.309, 7.854, 10.063], [10.241, 5.7, 13.196], [3.056, 2.138, 5.586], [9.836, 2.84, 7.879], [6.588, 8.017, 8.835], [9.51, 7.034, 12.422], [6.633, 6.939, 7.631], [2.812, 8.23, 9.618], [5.746, 5.693, 7.143], [7.742, 4.022, 12.443], [9.728, 3.36, 6.324], [9.306, 9.662, 10.72], [3.884, 10.638, 16.433], [7.892, 8.933, 8.681], [2.663, 1.076, 11.522], [4.562, 0.267, 6.753], [6.863, 2.815, 7.819], [6.597, 6.726, 11.822], [0.935, 3.014, 12.328], [7.16, 2.522, 12.172], [6.56, 7.346, 10.315], [1.737, 2.535, 6.42], [1.404, 1.349, 7.496], [3.181, 6.99, 6.999], [0.587, 6.419, 10.186], [0.522, 5.616, 8.828], [4.098, 9.515, 7.62], [9.642, 9.864, 12.282], [9.812, 3.723, 16.348], [2.936, 9.624, 8.771], [5.341, 8.984, 8.509], [10.031, 4.957, 6.449], [0.311, 0.466, 12.371], [1.696, 6.51, 6.598], [1.115, 1.586, 11.536], [3.733, 8.244, 10.905], [2.164, 4.553, 14.676], [3.284, 7.019, 8.633], [5.412, 4.876, 8.505], [3.887, 0.583, 12.462], [0.568, 1.71, 10.005], [6.698, 5.103, 11.777], [1.871, 3.975, 7.188], [3.818, 1.55, 13.776], [6.883, 3.196, 6.224], [0.175, 4.424, 12.094], [2.496, 3.882, 16.108], [3.531, 8.483, 6.497], [1.704, 2.493, 16.405], [0.426, 2.668, 5.464], [3.898, 8.048, 12.5], [5.512, 3.273, 8.619], [0.095, 1.511, 8.451], [9.641, 6.752, 10.831], [7.927, 7.153, 12.702], [1.202, 5.287, 11.182], [9.107, 8.957, 18.284], [6.562, 4.777, 6.094], [5.302, 0.72, 11.702], [8.33, 10.26, 13.117], [8.472, 10.217, 9.466], [9.449, 0.382, 8.353], [4.343, 6.039, 6.419], [8.344, 2.953, 5.616], [6.406, 1.67, 11.014], [5.592, 2.746, 10.116], [5.341, 7.306, 12.656], [0.892, 5.282, 7.289], [4.426, 1.811, 6.377], [4.299, 2.592, 7.8], [5.72, 2.302, 5.529], [7.066, 2.03, 24.116], [0.025, 3.003, 20.421], [1.813, 0.886, 24.535], [0.063, 8.299, 20.183], [3.565, 2.036, 24.116], [5.312, 9.692, 20.908], [0.143, 8.602, 16.799], [1.81, 6.14, 24.543], [0.063, 3.289, 22.537], [8.813, 8.579, 24.485], [8.323, 6.203, 16.906], [0.559, 10.514, 16.338], [3.529, 3.074, 20.456], [5.318, 0.886, 24.539], [3.635, 4.536, 19.082], [3.851, 7.102, 18.62], [1.761, 1.91, 20.627], [7.055, 3.085, 20.422], [0.104, 1.494, 18.667], [0.06, 5.815, 22.729], [3.561, 7.29, 24.113], [1.924, 0.47, 19.182], [8.814, 9.947, 23.006], [5.315, 5.704, 19.327], [7.093, 8.32, 20.448], [5.354, 4.441, 20.919], [8.814, 5.654, 19.054], [8.832, 9.68, 20.777], [8.811, 6.138, 24.546], [0.062, 2.032, 24.116], [5.314, 9.951, 23.01], [6.873, 1.664, 18.898], [5.313, 6.142, 24.542], [3.682, 9.645, 18.876], [4.052, 6.842, 15.775], [1.776, 4.422, 20.83], [7.066, 0.564, 22.718], [5.312, 3.328, 24.49], [8.814, 3.324, 24.498], [1.812, 9.953, 23.007], [1.81, 8.581, 24.479], [0.062, 8.541, 22.526], [7.064, 7.287, 24.115], [0.062, 0.568, 22.72], [8.813, 4.697, 23.024], [7.072, 3.287, 22.537], [5.309, 8.582, 24.485], [5.896, 8.826, 16.369], [3.564, 8.542, 22.527], [9.586, 1.585, 14.742], [1.742, 5.572, 19.04], [1.84, 7.15, 20.426], [0.012, 4.385, 18.96], [5.253, 0.535, 19.375], [2.076, 8.319, 16.272], [7.068, 8.536, 22.529], [3.562, 5.814, 22.73], [5.276, 1.94, 20.808], [3.566, 0.568, 22.723], [5.313, 4.702, 23.021], [1.815, 3.327, 24.49], [0.966, 9.283, 18.637], [7.013, 4.494, 18.938], [8.799, 1.907, 20.501], [0.061, 7.289, 24.112], [5.301, 7.146, 20.753], [3.553, 8.277, 20.409], [8.812, 0.881, 24.536], [8.782, 4.424, 20.836], [7.065, 5.814, 22.729], [1.81, 4.7, 23.019], [3.565, 3.29, 22.534], [2.715, 7.238, 13.199], [6.928, 7.008, 18.833], [8.582, 0.481, 18.984], [8.611, 0.99, 17.006], [0.094, 6.858, 18.573], [6.277, 1.269, 15.274], [3.599, 1.678, 18.9], [10.214, 8.42, 12.84], [8.747, 8.992, 15.73], [9.171, 4.047, 11.61], [-0.121, 1.786, 16.433], [3.971, 8.446, 16.922], [2.242, 6.567, 15.025], [4.065, 3.324, 16.17], [8.839, 7.105, 20.479], [0.152, 6.815, 15.576], [7.507, 8.164, 17.161], [1.879, 9.742, 20.863], [8.023, 4.379, 13.993], [4.484, 1.581, 15.514], [9.271, 5.273, 15.38], [3.857, 9.582, 13.067], [8.078, 0.322, 15.011], [6.803, 9.63, 18.854], [2.111, 5.136, 17.079]]}, "run_times": ["melt and quench of 2 cells with the learned potential PET-MAD, 64 runs (169 atoms): 3,575 to 5,745 s each on 4 vCPUs (AMD EPYC).", "r²SCAN relaxation, 128 runs (169 atoms): 101 to 1,097 s each on 16 vCPUs (AMD EPYC, Intel Xeon).", "HSE06 single point, 4 runs (169 atoms): 649 to 826 s each on 16 vCPUs (AMD EPYC, Intel Xeon)."]}